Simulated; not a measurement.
{"formula": "LiTa3O8", "space_group": "C2/c", "property": "shifts of the vibrations at Γ with pressure", "method": {"name": "harmonic modes at Γ, from force constants by perturbation theory in r²SCAN, in cells with 2% less and more volume, with the shape and atoms relaxed", "program": "The DFT code, with our own scripts for the modes and their slopes", "known_error": "In our tests on 14 insulators without moments, half of 62 measured slopes, all under 10 cm⁻¹ per GPa, were met within 0.4, and nine in ten within 1.1."}, "notes": ["A Grüneisen parameter is −d ln ν/d ln V, and a slope is that times the frequency over the bulk modulus, both at zero pressure and 0 K.", "In our tests, two codes' Grüneisen parameters differed by up to 0.15 for lines above 170 cm⁻¹, and mostly by up to 0.4 for those from 90 to 150, and none under 90 was compared. For a line near 90 cm⁻¹ that pressure softens fast, they were −5.9 and −4.4.", "Polar modes are taken at their transverse frequencies.", "The cell's angles change too, so the axes' changes needn't add up to the volume's.", "The values leave out spin–orbit coupling.", "The remaining notes are on the crystal's structure and ground state.", "In a wide-gap oxide of Ti, V, Nb, Ta, Mo or W, the gap in r²SCAN is typically 0 to 15% below the measured edge of absorption, by our tests."], "caution": "The crystal's structure or ground state is in some doubt; see the notes after the results.", "values": {"highest_mode_slope_cm-1_per_GPa": 3.2, "highest_mode_gruneisen_parameter": 0.42, "least_gruneisen_parameter_of_modes_from_50_cm-1": -0.4, "modes": [{"frequency_cm-1": 63, "symmetry": "Bg", "allowed_in": "Raman", "gruneisen_parameter": -0.2, "slope_cm-1_per_GPa": -0.1, "kinetic_energy_and_motion": "Ta 94%"}, {"frequency_cm-1": 76, "symmetry": "Ag", "allowed_in": "Raman", "gruneisen_parameter": -0.4, "slope_cm-1_per_GPa": -0.3, "kinetic_energy_and_motion": "Ta 92%"}, {"frequency_cm-1": 100, "symmetry": "Bg", "allowed_in": "Raman", "gruneisen_parameter": 0.6, "slope_cm-1_per_GPa": 0.5, "kinetic_energy_and_motion": "Ta 94%"}, {"frequency_cm-1": 101, "symmetry": "Ag", "allowed_in": "Raman", "gruneisen_parameter": 0.4, "slope_cm-1_per_GPa": 0.3, "kinetic_energy_and_motion": "Ta 86%"}, {"frequency_cm-1": 129, "symmetry": "Au", "allowed_in": "infrared", "gruneisen_parameter": 0.0, "slope_cm-1_per_GPa": 0.0, "kinetic_energy_and_motion": "Ta 90%"}, {"frequency_cm-1": 132, "symmetry": "Ag", "allowed_in": "Raman", "gruneisen_parameter": 0.6, "slope_cm-1_per_GPa": 0.7, "kinetic_energy_and_motion": "Ta 81%"}, {"frequency_cm-1": 132, "symmetry": "Bg", "allowed_in": "Raman", "gruneisen_parameter": 0.2, "slope_cm-1_per_GPa": 0.2, "kinetic_energy_and_motion": "Ta 83%, O 15%"}, {"frequency_cm-1": 140, "symmetry": "Bu", "allowed_in": "infrared", "gruneisen_parameter": 0.6, "slope_cm-1_per_GPa": 0.8, "kinetic_energy_and_motion": "Ta 90%"}, {"frequency_cm-1": 166, "symmetry": "Au", "allowed_in": "infrared", "gruneisen_parameter": 0.7, "slope_cm-1_per_GPa": 1.0, "kinetic_energy_and_motion": "Ta 90%"}, {"frequency_cm-1": 168, "symmetry": "Bu", "allowed_in": "infrared", "gruneisen_parameter": 0.2, "slope_cm-1_per_GPa": 0.3, "kinetic_energy_and_motion": "Ta 70%, O 30%"}, {"frequency_cm-1": 176, "symmetry": "Bg", "allowed_in": "Raman", "gruneisen_parameter": 0.57, "slope_cm-1_per_GPa": 0.8, "kinetic_energy_and_motion": "Ta 76%, O 22%"}, {"frequency_cm-1": 177, "symmetry": "Ag", "allowed_in": "Raman", "gruneisen_parameter": 2.68, "slope_cm-1_per_GPa": 4.0, "kinetic_energy_and_motion": "Ta 51%, O 26%, Li 23%"}, {"frequency_cm-1": 177, "symmetry": "Au", "allowed_in": "infrared", "gruneisen_parameter": 0.82, "slope_cm-1_per_GPa": 1.2, "kinetic_energy_and_motion": "Ta 70%, O 27%"}, {"frequency_cm-1": 181, "symmetry": "Bg", "allowed_in": "Raman", "gruneisen_parameter": 0.89, "slope_cm-1_per_GPa": 1.4, "kinetic_energy_and_motion": "Ta 68%, O 29%"}, {"frequency_cm-1": 193, "symmetry": "Bg", "allowed_in": "Raman", "gruneisen_parameter": 0.73, "slope_cm-1_per_GPa": 1.2, "kinetic_energy_and_motion": "O 94%"}, {"frequency_cm-1": 193, "symmetry": "Bu", "allowed_in": "infrared", "gruneisen_parameter": -0.18, "slope_cm-1_per_GPa": -0.3, "kinetic_energy_and_motion": "Ta 63%, O 36%"}, {"frequency_cm-1": 199, "symmetry": "Au", "allowed_in": "infrared", "gruneisen_parameter": 6.84, "slope_cm-1_per_GPa": 11.4, "kinetic_energy_and_motion": "Li 84%"}, {"frequency_cm-1": 204, "symmetry": "Ag", "allowed_in": "Raman", "gruneisen_parameter": 5.52, "slope_cm-1_per_GPa": 9.5, "kinetic_energy_and_motion": "Li 55%, O 25%, Ta 20%"}, {"frequency_cm-1": 217, "symmetry": "Bu", "allowed_in": "infrared", "gruneisen_parameter": -0.03, "slope_cm-1_per_GPa": -0.1, "kinetic_energy_and_motion": "O 85%"}, {"frequency_cm-1": 226, "symmetry": "Bu", "allowed_in": "infrared", "gruneisen_parameter": 0.22, "slope_cm-1_per_GPa": 0.4, "kinetic_energy_and_motion": "O 63%, Ta 29%"}, {"frequency_cm-1": 249, "symmetry": "Bg", "allowed_in": "Raman", "gruneisen_parameter": 3.83, "slope_cm-1_per_GPa": 8.0, "kinetic_energy_and_motion": "Li 83%"}, {"frequency_cm-1": 250, "symmetry": "Bu", "allowed_in": "infrared", "gruneisen_parameter": 1.23, "slope_cm-1_per_GPa": 2.6, "kinetic_energy_and_motion": "O 72%"}, {"frequency_cm-1": 253, "symmetry": "Au", "allowed_in": "infrared", "gruneisen_parameter": 0.01, "slope_cm-1_per_GPa": 0.0, "kinetic_energy_and_motion": "O 91%"}, {"frequency_cm-1": 260, "symmetry": "Bu", "allowed_in": "infrared", "gruneisen_parameter": 2.65, "slope_cm-1_per_GPa": 5.8, "kinetic_energy_and_motion": "Li 71%, O 24%"}, {"frequency_cm-1": 261, "symmetry": "Ag", "allowed_in": "Raman", "gruneisen_parameter": 0.44, "slope_cm-1_per_GPa": 1.0, "kinetic_energy_and_motion": "O 80%, Ta 15%"}, {"frequency_cm-1": 283, "symmetry": "Ag", "allowed_in": "Raman", "gruneisen_parameter": 0.51, "slope_cm-1_per_GPa": 1.2, "kinetic_energy_and_motion": "O 94%"}, {"frequency_cm-1": 285, "symmetry": "Bg", "allowed_in": "Raman", "gruneisen_parameter": 2.1, "slope_cm-1_per_GPa": 5.0, "kinetic_energy_and_motion": "O 55%, Li 31%"}, {"frequency_cm-1": 289, "symmetry": "Au", "allowed_in": "infrared", "gruneisen_parameter": 0.1, "slope_cm-1_per_GPa": 0.2, "kinetic_energy_and_motion": "O 93%"}, {"frequency_cm-1": 295, "symmetry": "Bg", "allowed_in": "Raman", "gruneisen_parameter": 1.59, "slope_cm-1_per_GPa": 4.0, "kinetic_energy_and_motion": "O 85%"}, {"frequency_cm-1": 303, "symmetry": "Au", "allowed_in": "infrared", "gruneisen_parameter": -0.25, "slope_cm-1_per_GPa": -0.7, "kinetic_energy_and_motion": "O 77%, Ta 23%"}, {"frequency_cm-1": 304, "symmetry": "Bu", "allowed_in": "infrared", "gruneisen_parameter": 3.79, "slope_cm-1_per_GPa": 9.7, "kinetic_energy_and_motion": "O 50%, Li 45%"}, {"frequency_cm-1": 327, "symmetry": "Bu", "allowed_in": "infrared", "gruneisen_parameter": 0.91, "slope_cm-1_per_GPa": 2.5, "kinetic_energy_and_motion": "O 87%"}, {"frequency_cm-1": 329, "symmetry": "Bg", "allowed_in": "Raman", "gruneisen_parameter": 3.23, "slope_cm-1_per_GPa": 8.9, "kinetic_energy_and_motion": "Li 51%, O 40%"}, {"frequency_cm-1": 336, "symmetry": "Bu", "allowed_in": "infrared", "gruneisen_parameter": 1.96, "slope_cm-1_per_GPa": 5.5, "kinetic_energy_and_motion": "O 57%, Li 36%"}, {"frequency_cm-1": 341, "symmetry": "Ag", "allowed_in": "Raman", "gruneisen_parameter": 0.99, "slope_cm-1_per_GPa": 2.9, "kinetic_energy_and_motion": "O 86%"}, {"frequency_cm-1": 355, "symmetry": "Au", "allowed_in": "infrared", "gruneisen_parameter": 0.35, "slope_cm-1_per_GPa": 1.1, "kinetic_energy_and_motion": "O 93%"}, {"frequency_cm-1": 376, "symmetry": "Bg", "allowed_in": "Raman", "gruneisen_parameter": 1.18, "slope_cm-1_per_GPa": 3.7, "kinetic_energy_and_motion": "O 97%"}, {"frequency_cm-1": 383, "symmetry": "Ag", "allowed_in": "Raman", "gruneisen_parameter": 0.94, "slope_cm-1_per_GPa": 3.0, "kinetic_energy_and_motion": "O 98%"}, {"frequency_cm-1": 389, "symmetry": "Au", "allowed_in": "infrared", "gruneisen_parameter": 1.46, "slope_cm-1_per_GPa": 4.8, "kinetic_energy_and_motion": "O 90%"}, {"frequency_cm-1": 400, "symmetry": "Bg", "allowed_in": "Raman", "gruneisen_parameter": 1.29, "slope_cm-1_per_GPa": 4.3, "kinetic_energy_and_motion": "O 98%"}, {"frequency_cm-1": 417, "symmetry": "Ag", "allowed_in": "Raman", "gruneisen_parameter": 1.15, "slope_cm-1_per_GPa": 4.0, "kinetic_energy_and_motion": "O 92%"}, {"frequency_cm-1": 423, "symmetry": "Bu", "allowed_in": "infrared", "gruneisen_parameter": 1.05, "slope_cm-1_per_GPa": 3.7, "kinetic_energy_and_motion": "O 82%"}, {"frequency_cm-1": 423, "symmetry": "Au", "allowed_in": "infrared", "gruneisen_parameter": 1.11, "slope_cm-1_per_GPa": 4.0, "kinetic_energy_and_motion": "O 97%; stretches Ta–O"}, {"frequency_cm-1": 424, "symmetry": "Bg", "allowed_in": "Raman", "gruneisen_parameter": 1.02, "slope_cm-1_per_GPa": 3.6, "kinetic_energy_and_motion": "O 76%"}, {"frequency_cm-1": 433, "symmetry": "Ag", "allowed_in": "Raman", "gruneisen_parameter": 0.56, "slope_cm-1_per_GPa": 2.0, "kinetic_energy_and_motion": "O 90%"}, {"frequency_cm-1": 443, "symmetry": "Bg", "allowed_in": "Raman", "gruneisen_parameter": 0.64, "slope_cm-1_per_GPa": 2.4, "kinetic_energy_and_motion": "O 98%"}, {"frequency_cm-1": 444, "symmetry": "Bu", "allowed_in": "infrared", "gruneisen_parameter": 0.87, "slope_cm-1_per_GPa": 3.2, "kinetic_energy_and_motion": "O 93%"}, {"frequency_cm-1": 459, "symmetry": "Au", "allowed_in": "infrared", "gruneisen_parameter": 0.8, "slope_cm-1_per_GPa": 3.1, "kinetic_energy_and_motion": "O 94%"}, {"frequency_cm-1": 466, "symmetry": "Ag", "allowed_in": "Raman", "gruneisen_parameter": 0.79, "slope_cm-1_per_GPa": 3.1, "kinetic_energy_and_motion": "O 92%"}, {"frequency_cm-1": 479, "symmetry": "Bg", "allowed_in": "Raman", "gruneisen_parameter": 0.8, "slope_cm-1_per_GPa": 3.2, "kinetic_energy_and_motion": "O 81%, Ta 15%; stretches Ta–O"}, {"frequency_cm-1": 491, "symmetry": "Bu", "allowed_in": "infrared", "gruneisen_parameter": 0.86, "slope_cm-1_per_GPa": 3.6, "kinetic_energy_and_motion": "O 89%; stretches Ta–O"}, {"frequency_cm-1": 529, "symmetry": "Ag", "allowed_in": "Raman", "gruneisen_parameter": 0.5, "slope_cm-1_per_GPa": 2.2, "kinetic_energy_and_motion": "O 98%; stretches Ta–O"}, {"frequency_cm-1": 532, "symmetry": "Au", "allowed_in": "infrared", "gruneisen_parameter": 0.98, "slope_cm-1_per_GPa": 4.4, "kinetic_energy_and_motion": "O 95%"}, {"frequency_cm-1": 562, "symmetry": "Ag", "allowed_in": "Raman", "gruneisen_parameter": 0.97, "slope_cm-1_per_GPa": 4.6, "kinetic_energy_and_motion": "O 97%; stretches Ta–O"}, {"frequency_cm-1": 567, "symmetry": "Bu", "allowed_in": "infrared", "gruneisen_parameter": 0.79, "slope_cm-1_per_GPa": 3.8, "kinetic_energy_and_motion": "O 98%; stretches Ta–O"}, {"frequency_cm-1": 580, "symmetry": "Bg", "allowed_in": "Raman", "gruneisen_parameter": 1.0, "slope_cm-1_per_GPa": 4.9, "kinetic_energy_and_motion": "O 98%; stretches Ta–O"}, {"frequency_cm-1": 594, "symmetry": "Bu", "allowed_in": "infrared", "gruneisen_parameter": 0.62, "slope_cm-1_per_GPa": 3.1, "kinetic_energy_and_motion": "O 95%; stretches Ta–O"}, {"frequency_cm-1": 612, "symmetry": "Au", "allowed_in": "infrared", "gruneisen_parameter": 0.88, "slope_cm-1_per_GPa": 4.5, "kinetic_energy_and_motion": "O 98%; stretches Ta–O"}, {"frequency_cm-1": 626, "symmetry": "Bg", "allowed_in": "Raman", "gruneisen_parameter": 0.8, "slope_cm-1_per_GPa": 4.2, "kinetic_energy_and_motion": "O 97%; stretches Ta–O"}, {"frequency_cm-1": 635, "symmetry": "Au", "allowed_in": "infrared", "gruneisen_parameter": 0.74, "slope_cm-1_per_GPa": 3.9, "kinetic_energy_and_motion": "O 97%; stretches Ta–O"}, {"frequency_cm-1": 643, "symmetry": "Bu", "allowed_in": "infrared", "gruneisen_parameter": 0.71, "slope_cm-1_per_GPa": 3.8, "kinetic_energy_and_motion": "O 95%; stretches Ta–O"}, {"frequency_cm-1": 650, "symmetry": "Ag", "allowed_in": "Raman", "gruneisen_parameter": 0.65, "slope_cm-1_per_GPa": 3.6, "kinetic_energy_and_motion": "O 95%; stretches Ta–O"}, {"frequency_cm-1": 680, "symmetry": "Ag", "allowed_in": "Raman", "gruneisen_parameter": 0.66, "slope_cm-1_per_GPa": 3.8, "kinetic_energy_and_motion": "O 94%; stretches Ta–O"}, {"frequency_cm-1": 693, "symmetry": "Bg", "allowed_in": "Raman", "gruneisen_parameter": 0.9, "slope_cm-1_per_GPa": 5.2, "kinetic_energy_and_motion": "O 92%; stretches Ta–O"}, {"frequency_cm-1": 832, "symmetry": "Bg", "allowed_in": "Raman", "gruneisen_parameter": 0.27, "slope_cm-1_per_GPa": 1.9, "kinetic_energy_and_motion": "O 99%; stretches Ta–O"}, {"frequency_cm-1": 839, "symmetry": "Au", "allowed_in": "infrared", "gruneisen_parameter": 0.3, "slope_cm-1_per_GPa": 2.1, "kinetic_energy_and_motion": "O 99%; stretches Ta–O"}, {"frequency_cm-1": 857, "symmetry": "Bu", "allowed_in": "infrared", "gruneisen_parameter": 0.52, "slope_cm-1_per_GPa": 3.8, "kinetic_energy_and_motion": "O 97%; stretches Ta–O"}, {"frequency_cm-1": 895, "symmetry": "Au", "allowed_in": "infrared", "gruneisen_parameter": 0.44, "slope_cm-1_per_GPa": 3.3, "kinetic_energy_and_motion": "O 97%; stretches Ta–O"}, {"frequency_cm-1": 913, "symmetry": "Ag", "allowed_in": "Raman", "gruneisen_parameter": 0.42, "slope_cm-1_per_GPa": 3.2, "kinetic_energy_and_motion": "O 98%; stretches Ta–O"}], "bulk_modulus_GPa": 119, "percent_change_of_axes_for_1_percent_of_volume": {"a": 0.32, "b": 0.39, "c": 0.3}}, "structure": {"cell": {"a": 9.429, "b": 11.566, "c": 5.045, "beta": 90.94}, "sites": [["Li", "4e", 0, 0.1572, 0.25], ["Ta", "4e", 0, 0.6692, 0.25], ["Ta", "8f", 0.2406, 0.0868, 0.7463], ["O", "8f", 0.1166, 0.3219, 0.0754], ["O", "8f", 0.1167, 0.1969, 0.6048], ["O", "8f", 0.1325, 0.4365, 0.5817], ["O", "8f", 0.1461, 0.0491, 0.064]], "relaxed_in": "r²SCAN", "starting_structure": "a measured one from the Crystallography Open Database"}, "ground_state": {"method": "r²SCAN", "program": "dft", "energy_above_hull_meV_per_atom": 0, "magnetic_order": "none"}, "notes_on_the_results": {"notes": ["A separate calculation of its harmonic spectrum, by frozen waves, found no imaginary mode at its own wavevectors.", "The remaining notes are on the crystal's structure and ground state.", "The crystal's relaxation moved far from the starting structure."]}, "run_times": {"this_property": ["r²SCAN relaxation in a fixed cell, 7 runs (24 atoms, 144 k-points): from 15 s (6 steps) to 35 s (8 steps) on 16 vCPUs (AMD EPYC), summing to 2.8 min.", "r²SCAN DFPT Γ-point phonons with their ground state, 3 runs (24 atoms, 36 k-points): 32 to 37 s each on 16 vCPUs (AMD EPYC), summing to 1.7 min.", "Together these used 72 vCPU-minutes."]}}